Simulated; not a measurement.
{"formula": "CuInS2", "space_group": "I-42d", "property": "the optical frequencies, with the atoms that move in each", "method": {"name": "lattice dynamics at Γ, starting from the crystal as relaxed in rVV10", "program": "VASP 6.6.1", "run_in": "rVV10", "as_run": ["VASP calculated the vibrations at Γ from displacements in rVV10, for the relaxed crystal."], "in_general": "The harmonic frequencies at the zone centre of the primitive cell are calculated in the ground state's own method and magnetic order, for a metal or an insulator. They leave out the longitudinal shift, anharmonicity and the rest of the zone, so they can't show that a crystal is stable. Against 15 or more crystals' measurements, r²SCAN's and HSE06's highest frequency was typically 2 or 3% off, more if soft. Our DFT code gives the force constants, or VASP the forces on displaced atoms, from which our own scripts take them. The scripts impose the crystal's symmetry and the acoustic sum rule, and find the modes."}, "notes": ["VASP calculated the vibrations at Γ from displacements in rVV10, for the relaxed crystal."], "values": {"lowest_optical_vibration_at_Γ_in_cm⁻¹": 66, "highest_vibration_at_Γ_without_the_longitudinal_shift_in_cm⁻¹": 299}, "structure": {"cell": {"a": 5.6, "c": 11.291}, "sites": [["Cu", "4a", 0, 0, 0], ["In", "4b", 0, 0, 0.5], ["S", "8d", 0.2196, 0.25, 0.125]], "relaxed_in": "rVV10", "starting_structure": "a measured one from the Crystallography Open Database"}, "notes_on_the_results": {"notes": ["Optical vibrations at Γ in cm⁻¹, each with the element that has the largest share of its kinetic energy: 66 (×2, 61% Cu), 73 (53% Cu), 81 (×2, 59% In), 86 (47% Cu), 132 (×2, 68% Cu), 149 (52% Cu), 219 (73% S), 228 (×2, 77% S), 265 (100% S), 266 (100% S), 274 (×2, 82% S), 287 (×2, 86% S), 289 (100% S), 297 (89% S), 299 (88% S).", "Each element's frequency in cm⁻¹, if one of its atoms moved in every primitive cell, all in step, with the other atoms held, as a root mean square over sites and directions: Cu 116, In 137 and S 253. The root mean square of all the frequencies at Γ, with the three acoustic ones as zero, is 200 cm⁻¹."]}, "run_times": {"this_calculation": ["VASP, rVV10 forces in one displaced cell for Γ phonons, 12 runs (8 atoms, 600 k-points): 5.0 to 9.3 min each on 16 vCPUs (AMD EPYC), summing to 88 min."]}}